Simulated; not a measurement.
{"formula": "Y2IrAl3", "space_group": "P6_3/mmc", "property": "magnetic ground state among collinear orders", "method": {"name": "r²SCAN", "program": "dft", "known_error": "On metals with no moment on V to Ni or in an f shell in our tests, it told rightly whether a magnet has a net moment or is an antiferromagnet in 4 of 7, gave moments to 7 of 18 that have no magnetic order, and made weak magnets' moments several times too large. Its competing phases and elements may have used any of our builds. Put on one zero, their energies agreed within 0.13 meV per atom in nine of ten, but about one magnetic run in fifty ended in another state."}, "notes": ["The moments are spins alone, and a site's is that within a sphere whose radius is about 0.4 of its atom's shortest bond.", "The polarisation is averaged over about 0.1 eV.", "The values leave out spin–orbit coupling."], "caution": "Some of these results are doubtful; see the notes after them.", "structure": {"cell": {"a": 5.519, "c": 8.678}, "sites": [["Y", "4f", "1/3", "2/3", 0.0532], ["Ir", "2a", 0, 0, 0], ["Al", "6h", 0.8376, 0.6752, 0.25]], "relaxed_in": "r²SCAN", "starting_structure": "a calculated one from the Open Quantum Materials Database"}, "values": {"magnetic_order": "ferromagnetic", "kind_of_order_is_decided_in_this_method": true, "net_moment_μB_per_formula_unit": 0.4, "magnetisation_T": 0.041, "site_moments_μB": {"Y": 0.1}, "spin_polarisation_at_fermi_level_percent": 6, "list_of_orders": [{"order": "parallel spins", "energy_meV_per_magnetic_atom": 0}, {"order": "no moments", "energy_meV_per_magnetic_atom": 2.4}]}, "ground_state": {"method": "r²SCAN", "program": "dft", "energy_above_hull_meV_per_atom": 0}, "notes_on_the_results": {"notes": ["By their coarse meshes of k-points, the list's energies can be several meV off.", "DFT often gives a metal weak moments that the real one lacks, so this one's may not be real.", "This is the lowest state found from seven collinear starts. The list's distances and energies, per Y, are from rougher runs with fewer k-points, on the structure relaxed from parallel spins. With the two compared states relaxed and with the full k-points, the best other state lies 5.9 meV per Y higher.", "Its states at the Fermi level have no value with spin–orbit coupling, since the ground state and the further runs with it and without it don't all have the same net moment, which may or may not be the coupling's doing."]}}